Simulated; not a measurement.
{"formula": "MoMnCo2", "space_group": "Fm-3m", "property": "magnetocrystalline anisotropy and orbital moments", "method": {"name": "r²SCAN with spin–orbit coupling, by second variation with a local stand-in for r²SCAN's exchange–correlation kernel in the spins' response", "program": "dft", "known_error": "We haven't tested its orbital moments against measurements."}, "notes": ["These values belong to the calculated collinear order, which may well not be the real one, and another order would have others.", "Orbital moments are means over a site's atoms, within atomic spheres, in second variation, and positive where parallel to the atom's spin.", "The finest k-mesh has 729 points, with 41 empty bands and a smearing of 0.1 eV.", "The remaining notes are on the crystal's structure and ground state.", "r²SCAN puts the magnetic metals Cr, Fe and Co too low in energy beside many of their compounds, so one that has been made can seem unstable, most of all where that element is among its competing phases.", "r²SCAN can give a metal moments that are too large, or that the real one lacks, and can choose the wrong order."], "caution": "The crystal's structure or ground state is in some doubt; see the notes after the results.", "values": {"anisotropy_constant_MJ_per_m3": null, "spin_magnetisation_T": 1.55, "orbital_moments_μB": {"spins along a": {"Mo": -0.009, "Mn": 0.011, "Co": 0.051}}}, "structure": {"cell": {"a": 5.874}, "sites": [["Mo", "4a", 0, 0, 0], ["Mn", "4b", 0.5, 0.5, 0.5], ["Co", "8c", 0.25, 0.25, 0.25]], "relaxed_in": "r²SCAN", "starting_structure": "a calculated one from the Alexandria database"}, "ground_state": {"method": "r²SCAN", "program": "dft", "energy_above_hull_meV_per_atom": 47, "magnetic_order": "ferromagnetic"}, "notes_on_the_results": {"notes": ["Spin–orbit coupling is added to the collinear state by second variation. In r²SCAN the spin moments within atomic spheres are Mo 0.11, Mn 3.50, Co 1.62 μB.", "The crystal and its order are cubic, so to second order in the coupling no direction is favoured. The fourth-order constant that is left isn't calculated. In a metal it is usually some hundredths of a MJ/m³, but can be much more where an atom has a large orbital moment.", "The remaining notes are on the crystal's structure and ground state.", "The crystal's relaxation moved far from the starting structure.", "The crystal's relaxation began in space group I4/mmm with 4 atoms in the primitive cell, and ended within 0.03 Å of the higher symmetry of space group Fm-3m."]}, "run_times": {"this_property": ["r²SCAN single point with force-theorem magnetic anisotropy (4 atoms, 9×9×9 k-mesh, spin-polarised): 22 s on 4 vCPUs (Intel Xeon)."]}}